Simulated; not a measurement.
{"formula": "PdSe", "space_group": "P4_2/mbc", "property": "point defect", "of": {"defect": "P on Se's site", "site": ["Se", "8g", 0.4036, 0.9036, 0.25]}, "method": {"name": "HSE06 supercell at one k-point, with the atoms held where r²SCAN left them after a search in PBEsol, and corrected for its size", "program": "VASP 6.6.1, with our DFT code for the band gap and the permittivities, and pydefect 0.10.1 for the correction", "known_error": "Only two deep acceptors' levels were checked, which were 0.06 and 0.13 eV deeper than measured."}, "notes": ["Only the nearest neighbours are listed, so longer bonds may be left out."], "caution": "Some of these results are doubtful; see the notes after them.", "values": {"host_band_gap_eV": 0.92, "stable_charges": [0, -1], "further_charges_may_be_stable": true, "transition_levels": [{"charges": "0/-1", "above_valence_band_eV": null, "below_conduction_band_eV": null}]}, "structure": {"cell": {"a": 11.688, "c": 7.057}, "sites": [["Pd", "8g", 0.1128, 0.6128, 0.25], ["Pd", "8h", 0.0448, 0.1303, 0], ["Pd", "8h", 0.2314, 0.3578, 0], ["Se", "8g", 0.4036, 0.9036, 0.25], ["Se", "16i", 0.1103, 0.823, 0.2245]], "relaxed_in": "r²SCAN", "starting_structure": "a measured one from the Crystallography Open Database"}, "ground_state": {"method": "r²SCAN", "program": "our DFT code", "energy_above_hull_meV_per_atom": 0, "magnetic_order": "none"}, "notes_on_the_results": {"notes": ["Charges from +1 to −1 were calculated, in a supercell of 96 atoms whose images lie 13.7 Å apart. There, at one mean-value k-point, away from Γ, VASP relaxed ten defect structures with PBEsol, and then, with r²SCAN, the best at each charge that the defect held. A relaxation stops, often at its first step in the second functional, once it is predicted to gain under 4 meV more in the first or 8 meV in the second, and that gain is counted. One that runs out of steps may have up to 50 meV left. The size correction (after Kumagai and Oba) uses a static permittivity of 20 to 21 by axis, from our DFT code's perturbation theory with r²SCAN. That functional gives this crystal a direct gap of only 0.50 eV, so the permittivity is a rough one, from a coarse k-mesh that avoids the points of high symmetry. Of two sites it is on the one that is lowest at a charge of −1, by 0.09 eV in PBEsol. Its other charges were started only there, and on another site its levels may differ.", "VASP then ran HSE06 on three of the defect's structures and on the perfect cell, with the atoms held. Those are the states that were stable in r²SCAN or might become so, and the hybrid hasn't tested any other charge. The valence-band top is the perfect cell's highest level, moved by r²SCAN's step from its k-point to the true top, and the gap of 0.9 eV is HSE06's by our DFT code.", "A carrier that is widely spread in r²SCAN isn't shown to be localised in the hybrid. In so small a cell its exchange with itself and the size correction then make its level too deep, so that isn't settled. In our tests such acceptors came out 0.15 to 0.35 eV deeper than measured.", "A charge of +1 isn't counted, since its last carriers may belong to the host, and stay near the defect only in so small a cell. But it may be a real state of the defect.", "As the Fermi level rises through the gap, the defect's charge seems to go from +1 to 0, then −1. (+1/0) isn't settled, and came out 0.19 eV above the valence-band top and 0.73 eV below the conduction-band bottom. (0/−1) isn't settled, and came out 0.34 eV above the valence-band top and 0.58 eV below the conduction-band bottom.", "Counting from the valence-band top, the study from r²SCAN's energies, in the same gap, has (0/−1) at 0.13 eV. Not all of that study's levels are settled.", "At a charge of −1, it has 4 Pd at 2.31 Å, where Se had 4 Pd at 2.43 to 2.45 Å. At a charge of 0, with one unpaired electron and 55% of the atoms' spin on two Pd, one P and one Se, it has 4 Pd at 2.27 to 2.35 Å, where Se had 4 Pd at 2.43 to 2.45 Å. At a charge of +1, it has 4 Pd at 2.23 to 2.37 Å, where Se had 4 Pd at 2.43 to 2.45 Å.", "This method has missed carriers that trap themselves on low-spin Co in its oxides, so it may miss one on Pd here, and a level near a band edge may in truth be deeper. Not every starting structure settled in the search for a distortion that traps a hole at a charge of −1, so a lower state at a charge of 0 may have been missed.", "Another form of this crystal is 1 meV per atom lower, so this one may be unstable to a distortion that this supercell can't hold.", "The remaining notes are on the crystal's structure and ground state.", "In r²SCAN, a gap as narrow as this crystal's is often half the real one, or less."]}, "run_times": {"this_property": ["Our DFT code, r²SCAN single point (48 atoms, 12 k-points): 3.4 min on 4 vCPUs (AMD EPYC 7R43).", "Our DFT code, HSE06 single point with band energies (48 atoms, 4 k-points, bands at 6 k-points): 9.0 min on 32 vCPUs (AMD EPYC).", "Our DFT code, HSE06 single point (48 atoms, 4 k-points): 3.1 min on 32 vCPUs (AMD EPYC).", "Our DFT code, r²SCAN single point with band energies (48 atoms, 36 k-points, bands at 4 k-points): 2.7 min on 4 vCPUs (Intel Xeon Platinum 8259CL).", "Our DFT code, r²SCAN DFPT permittivity and Born charges with their ground state (48 atoms, 8 k-points): 33 min on 16 vCPUs (AMD EPYC).", "Our DFT code, r²SCAN DFPT Γ-point phonons with their ground state (48 atoms, 8 k-points): 13 min on one H100 GPU.", "pydefect, finite-size charge corrections, 11 runs: 2 to 3 s each on 4 vCPUs (AMD EPYC), summing to 24 s.", "Its runs, timed or not, include those on the perfect crystal, and the semilocal search for the defect's structures."]}}